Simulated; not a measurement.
{"kind": "a ferroelectric domain wall's energy and its barrier to moving", "material": "ZrO₂", "phase": "the polar orthorhombic phase (Pca2₁), with its long axis a, its polar and spacer layers of oxygen stacked along b, and its polar axis c. Its non-polar parent is taken as the cubic fluorite", "condition": "a bulk crystal strained across its polar axis, by +2% in both directions, with c relaxed, as in a film", "wall": "180° wall on (010), with the tetragonal pattern kept and the polar layers in register", "domains": "B is A under the operation (−a,b,−c) about a cation's site of the cubic fluorite. The tetragonal pattern is the oxygen columns' alternating shift along a.", "route": "As the wall moves, each oxygen stays within its own tetrahedron of cations.", "method": "Plane-wave PAW DFT at 0 K, with no applied field and no zero-point energy, in our DFT code, whose builds are named with the runs below. The main method is r²SCAN+rVV10, on whose forces the structures were relaxed. The periodic cell has 132 sites and two walls, and is 57 Å long. Its first two vectors are the single domain's, and its third was free, under that domain's own stress, so that the energies are enthalpies. The two domains were joined at a plane and relaxed, from 1 start. The learned potential PET-MAD then relaxed 15 shaken or shifted copies of one wall, and DFT tried 1 of the other forms that it found. Each of the three relaxing functionals later began again from HfO₂'s form at a biaxial strain of +2%, whose domains have slid past each other along y. Where that ended lower, with a slide at the wall of 0.3 Å in r²SCAN and 0.3 Å in PBEsol, that form, and a band that began from HfO₂'s, replace the first ones. The step is a climbing elastic band of 7 images, on which one wall moves by 5.16 Å to its next like place, everywhere at once. PET-MAD relaxed 4 starting paths, and DFT 1 of them, with steps that the potential proposed. For those starts and steps, a rough term for long-range electric fields was added to the potential. All that was done again in r²SCAN and PBEsol, each from its own relaxed crystal. The values in LDA and HSE06 are single points on the main method's structures, stretched to each one's own lattice, which tend to agree better than separate relaxations would. At this wall the LDA can favour the form halfway through a step, where it usually has no point. So its barriers, which count from a band's ends, can lie far under its highest climbs, as they did by 21 to 69% in three alloys that are rich in Zr. Our DFT code's energies are on a 4×4×1 k-mesh through Γ, where the relaxations had it shifted, at a cutoff of 540 eV (510 in HSE06). Its search for lower electronic states was on for each of those points, which were closed shells, without spin. A real wall moves far more easily, by small nuclei and with the help of heat.", "numerical_checks": "In a few early wurtzites and PbTiO₃, VASP's wall energies and barriers on the same structures lay within 3% of these. In 19 walls a search three times as wide changed no energy by over 0.1%, and lowered no barrier by over 3.4 mJ/m² (7%). In short cells of 17 wurtzites and PbTiO₃ the RPA's wall energies lay 3 to 14% over r²SCAN's, and its barriers within 9%. In AgI, CuI and CuBr its energies were 25 to 290% higher, and its barriers up to 41%. In nine fluorites its energies lay within 3%, but for the Pbca wall's, which were about 10 mJ/m² (35 to 71%) lower, and its barriers were up to 54% higher. In longer cells GaN's values moved by under 1%, and the energy and barrier of PbTiO₃'s 90° wall by 1.5 and 11%.", "series": ["The 180° wall on (010), with the tetragonal pattern kept and the polar layers in register, moving so that each oxygen stays within its own tetrahedron of cations, in bulk ZrO₂ that is strained across its polar axis, changing the biaxial strain"], "lab_check": "No measured wall energy, barrier or binding energy was found for HfO₂ or ZrO₂, so these values are unchecked. Of the first twelve 180° walls calculated in Hf₀.₅Zr₀.₅O₂, the main method's lowest is the one that is locally Pbca, which is the one that has been imaged (PMC8814215). That is a weak test, since earlier calculations agree. A preprint's line scans find more La at two of HfO₂'s walls than in the domains (arXiv:2603.15041), and our mark, set beforehand, was that La paired with a vacancy binds by over 0.05 eV at more than half of the walls. It does so at four of the six that were calculated, one of them by only 0.07 eV, and the other two give no binding, since the vacancy hops. That too is weak, as it tests only a sign, and our rule for telling a hop was settled after those runs.", "doubts": ["Some of these results are doubtful; see the notes after them."], "wall_energy_mJ_per_m2": {"r²SCAN+rVV10": 241.3, "r²SCAN": 206.1, "PBEsol": 231.5, "LDA": 291.1, "HSE06": 202.7}, "barrier_to_one_step_mJ_per_m2": {"r²SCAN+rVV10": 21.4, "LDA": 19.8, "HSE06": 31.2}, "frame": "The wall lies in the xy plane, with the domain A above it and B below, and a step moves it upwards, so that B grows. From the non-polar parent, A's cations are shifted against its anions towards +x, and B's towards −x, and at a 90° wall both towards +z as well. A row is a line of atoms along x.", "in_r²SCAN+rVV10": {"single_domain": {"lattice_Å": {"a": 5.377, "b": 5.162, "c": 5.025}, "tensile_stress_GPa": {"a": 7.7, "b": 8.5, "c": 0.0}, "change_of_polarisation_as_the_wall_passes_by_Berry_phases_µC_per_cm2": 91.0}, "expansion_across_the_wall_pm": 9, "offset_of_A's_cation_lattice_from_B's_along_x_and_y_pm": [-4, 0], "rows_across_the_wall": {"columns": "element, height above the wall (Å), shift along x (Å) from the middle of its four cations in the cubic parent", "rows": ["O -7.7 0.506", "O -7.7 0.513", "O -5.1 0.002", "O -5.1 0.008", "O -2.6 0.375", "O -2.6 0.423", "O 0.0 -0.004", "O 0.0 0.000", "O 2.6 -0.378", "O 2.6 -0.424", "O 5.2 -0.001", "O 5.2 -0.007", "O 7.8 -0.507", "O 7.8 -0.513"]}, "bonds_and_charges": {"about": "An ion's neighbours are the counter-ions within 1.27 times the mean of its three shortest bonds.", "in_a_domain": {"O": {"least_and_most_Bader_charge": [-1.35, -1.34]}, "Zr": {"ions_by_number_of_neighbours": {"7": 4}, "shortest_mean_longest_bond_Å": [2.052, 2.181, 2.328], "least_and_most_Bader_charge": [2.69, 2.69]}}, "within_2.9_Å_of_the_wall": {"O": {"least_and_most_Bader_charge": [-1.36, -1.33]}, "Zr": {"ions_by_number_of_neighbours": {"7": 4}, "shortest_mean_longest_bond_Å": [2.045, 2.201, 2.492], "least_and_most_Bader_charge": [2.69, 2.69]}}, "the_same_at_the_top_of_the_step": {"O": {"least_and_most_Bader_charge": [-1.35, -1.33]}, "Zr": {"ions_by_number_of_neighbours": {"7": 2, "8": 2}, "shortest_mean_longest_bond_Å": [2.037, 2.241, 2.588], "least_and_most_Bader_charge": [2.69, 2.69]}}}, "step": {"wall's_area_in_the_cell_Å2": 27.0, "images'_energies_meV": [0, 14, 33, 36, 33, 35, 34, 13, 0], "share_of_the_step's_dipole_by_formal_charges": [0.0, 0.13, 0.23, 0.35, 0.49, 0.63, 0.76, 0.89, 1.0], "furthest_move": "O, by 1.02 Å", "order": "The cell's 2 moving rows go together.", "field_that_would_tilt_every_image_below_the_start_to_first_order_MV_per_cm": 1.8}}, "in_r²SCAN": {"lattice_Å": {"a": 5.392, "b": 5.173, "c": 5.043}, "tensile_stress_GPa": {"a": 7.0, "b": 8.2, "c": 0.0}, "change_of_polarisation_as_the_wall_passes_by_Berry_phases_µC_per_cm2": 84.7}, "in_PBEsol": {"lattice_Å": {"a": 5.362, "b": 5.151, "c": 5.01}, "tensile_stress_GPa": {"a": 7.5, "b": 8.2, "c": 0.0}, "change_of_polarisation_as_the_wall_passes_by_Berry_phases_µC_per_cm2": 93.1}, "band_edges": {"about": "On the k-mesh, with the potentials lined up in the middles of the domains.", "r²SCAN+rVV10": {"gap_of_a_single_domain_eV": 4.402, "gap_of_the_cell_with_walls_eV": 4.291, "shifts_of_its_valence_and_conduction_edges_eV": [0.12, 0.01]}, "HSE06": {"gap_of_a_single_domain_eV": 5.529, "gap_of_the_cell_with_walls_eV": 5.429, "shifts_of_its_valence_and_conduction_edges_eV": [0.11, 0.01]}}, "structure_in_r²SCAN+rVV10": {"about": "The atoms within 5.5 Å of the plane where the domains were joined, in Å.", "cell": [[5.025, 0.0, 0.0], [0.0, 5.377, 0.0], [0.0, 0.006, 56.958]], "atoms": ["O 1.282 1.171 -5.334", "O 3.795 1.520 -5.335", "O 1.288 3.853 -5.052", "O 3.800 4.215 -5.052", "Zr 0.015 2.553 -3.969", "Zr 2.527 0.138 -3.969", "O 1.679 1.880 -2.853", "O 4.192 0.811 -2.854", "O 1.726 4.600 -2.347", "O 4.239 3.469 -2.347", "Zr 0.080 -0.086 -1.259", "Zr 2.593 2.778 -1.259", "O 1.256 1.099 0.007", "O 3.769 1.591 0.004", "O 1.259 3.748 0.003", "O 3.772 4.318 0.004", "Zr -0.072 2.775 1.266", "Zr 2.439 -0.089 1.267", "O 0.837 1.878 2.863", "O 3.350 0.808 2.863", "O 0.791 4.597 2.355", "O 3.304 3.465 2.354", "Zr -0.009 0.136 3.977", "Zr 2.504 2.551 3.976", "O 1.237 1.169 5.343", "O 3.750 1.518 5.342", "O 1.231 3.851 5.060", "O 3.743 4.212 5.059"]}, "notes_on_the_results": {"doubts": ["The functionals' separate relaxations may have ended in unlike forms of the wall, so part of their spread may come from the search.", "A slid wall can step more cheaply by first undoing its slide. "]}, "run_times": ["r²SCAN+rVV10 relaxation of the unit cell in our DFT code, with starts or steps proposed by the learned potential PET-MAD, and its Berry phases, 4 runs (12 atoms): 42 to 110 s each on 8 vCPUs (AMD EPYC).", "r²SCAN+rVV10 relaxations and elastic bands of a clean wall in our DFT code, with starts or steps proposed by the learned potential PET-MAD and a rough term for long-range fields, 2 runs (132 atoms): 2,199 to 5,934 s each on 16 vCPUs (AMD EPYC).", "r²SCAN+rVV10 relaxation of a clean wall in our DFT code, with starts or steps proposed by the learned potential PET-MAD (132 atoms): 296 s on 16 vCPUs (AMD EPYC).", "r²SCAN+rVV10 single points in our DFT code, with a search for lower electronic states (132 atoms): 1,033 s on 16 vCPUs (AMD EPYC).", "LDA relaxation of the unit cell in our DFT code, with starts or steps proposed by the learned potential PET-MAD, and its Berry phases, 2 runs (12 atoms): 42 to 56 s each on 8 vCPUs (AMD EPYC).", "LDA single points in our DFT code, with a search for lower electronic states (132 atoms): 228 s on 16 vCPUs (AMD EPYC).", "HSE06 relaxation of the unit cell in our DFT code, with starts or steps proposed by the learned potential PET-MAD, 2 runs (12 atoms): 51 to 61 s each on 8 vCPUs (AMD EPYC).", "HSE06 single points in our DFT code, with a search for lower electronic states (132 atoms): 100 s on one H200.", "r²SCAN relaxation of the unit cell in our DFT code, with starts or steps proposed by the learned potential PET-MAD, and its Berry phases, 4 runs (12 atoms): 49 to 111 s each on 8 vCPUs (AMD EPYC).", "r²SCAN relaxations and elastic bands of a clean wall in our DFT code, with starts or steps proposed by the learned potential PET-MAD and a rough term for long-range fields, 2 runs (132 atoms): 2,393 to 7,240 s each on 16 vCPUs (AMD EPYC).", "r²SCAN relaxation of a clean wall in our DFT code, with starts or steps proposed by the learned potential PET-MAD, 2 runs (132 atoms): 158 to 275 s each on 16 vCPUs (AMD EPYC).", "r²SCAN elastic band of a clean wall in our DFT code, with starts or steps proposed by the learned potential PET-MAD and a rough term for long-range fields (132 atoms): 1,808 s on 16 vCPUs (AMD EPYC).", "r²SCAN single points in our DFT code, with a search for lower electronic states (132 atoms): 638 s on 16 vCPUs (AMD EPYC).", "PBEsol relaxation of the unit cell in our DFT code, with starts or steps proposed by the learned potential PET-MAD, and its Berry phases, 4 runs (12 atoms): 51 to 92 s each on 8 vCPUs (AMD EPYC).", "PBEsol relaxations and elastic bands of a clean wall in our DFT code, with starts or steps proposed by the learned potential PET-MAD and a rough term for long-range fields, 2 runs (132 atoms): 3,287 to 3,342 s each on 16 vCPUs (AMD EPYC).", "PBEsol relaxation of a clean wall in our DFT code, with starts or steps proposed by the learned potential PET-MAD, 2 runs (132 atoms): 102 to 201 s each on 16 vCPUs (AMD EPYC).", "PBEsol elastic band of a clean wall in our DFT code, with starts or steps proposed by the learned potential PET-MAD and a rough term for long-range fields (132 atoms): 989 s on 16 vCPUs (AMD EPYC).", "PBEsol single points in our DFT code, with a search for lower electronic states (132 atoms): 268 s on 16 vCPUs (AMD EPYC 9755)."]}